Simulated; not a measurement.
{"formula": "V2WCr", "space_group": "Immm", "property": "plasma frequency and Fermi velocity", "method": {"name": "r²SCAN", "program": "The DFT code and BoltzTraP2 26.3.1", "known_error": "In our tests on 28 metals, its plasma frequencies missed the measured ones by 13% in the median and were mostly too high, most of all in the magnets Fe and FeSn, at 1.7 and 2.6 times the measured."}, "notes": ["BoltzTraP2 interpolated the bands from 1634 irreducible k-points. The sums over the Fermi surface are at 300 K, without spin–orbit coupling. The plasma frequency is Drude's, unscreened. All electrons are taken to have one mean free path λ, which isn't calculated. Correlations that make electrons heavier are left out.", "The remaining notes are on the crystal's structure and ground state.", "r²SCAN puts the magnetic metals Cr, Fe and Co too low in energy beside many of their compounds, so one that has been made can seem unstable, most of all where that element is among its competing phases."], "values": {"plasma_frequency_eV": 6.35, "rms_fermi_velocity_1e5_m_per_s": 4.58, "resistivity_times_mean_free_path_1e-16_ohm_m2": 6.29, "lowest_plasma_frequency_eV": 5.7, "highest_plasma_frequency_eV": 6.81, "resistivity_times_mean_free_path_along_best_axis_1e-16_ohm_m2": 5.75, "resistivity_times_mean_free_path_along_worst_axis_1e-16_ohm_m2": 7.26}, "structure": {"cell": {"a": 2.985, "b": 4.283, "c": 8.367}, "sites": [["V", "4i", 0, 0, 0.2573], ["W", "2b", 0, 0.5, 0.5], ["Cr", "2d", 0.5, 0, 0.5]], "relaxed_in": "r²SCAN", "starting_structure": "a calculated one, made by putting other elements into a structure from the Materials Project or the Crystallography Open Database and relaxing it with the learned potential PET-OMat"}, "ground_state": {"method": "r²SCAN", "program": "dft", "energy_above_hull_meV_per_atom": 54, "magnetic_order": "none"}, "notes_on_the_results": {"notes": ["The plasma frequency is 6.81 eV along a, 6.49 along b and 5.70 along c, with a root mean square of 6.35. On their own k-mesh, these sums have 0.98 states per eV and atom at the Fermi level.", "The resistivity times λ is 5.75 × 10⁻¹⁶ Ω m² along a, 6.05 along b and 7.26 along c, with a harmonic mean of 6.29."]}, "run_times": {"this_property": ["r²SCAN single point with band energies, 4 runs (4 atoms, 960 k-points): from 11 s to 16 s (both of those: bands at 320 k-points) on 4 vCPUs (AMD EPYC), summing to 54 s.", "r²SCAN single point with band energies (4 atoms, 960 k-points, bands at 1,634 k-points): 10 s on 16 vCPUs (AMD EPYC).", "BoltzTraP2, band interpolation and Boltzmann transport, 3 runs (4 atoms, 6 bands): from 11 s (598 irreducible k-points) to 33 s (1,634 irreducible k-points) on 4 vCPUs (AMD EPYC), summing to 60 s.", "Together these used 10 vCPU-minutes."]}}